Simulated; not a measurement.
{"formula": "CeIrIn5", "space_group": "P4/mmm", "property": "plasma frequency and Fermi velocity", "method": {"name": "r²SCAN", "program": "The DFT code and BoltzTraP2 26.3.1", "known_error": "In our tests on 28 metals, its plasma frequencies missed the measured ones by 13% in the median and were mostly too high, most of all in the magnets Fe and FeSn, at 1.7 and 2.6 times the measured."}, "notes": ["BoltzTraP2 interpolated the bands from 399 irreducible k-points. The sums over the Fermi surface are at 300 K, without spin–orbit coupling. The plasma frequency is Drude's, unscreened. All electrons are taken to have one mean free path λ, which isn't calculated. Correlations that make electrons heavier are left out.", "These are the figures of the magnetic order that is given, and can change much with that order.", "Where Ce's 4f states lie at the Fermi level, their correlation can make the real velocity and plasma frequency far lower.", "The remaining notes are on the crystal's structure and ground state.", "r²SCAN leaves the 4f electron of trivalent Ce at the Fermi level, which can make an insulator a metal. A partly filled 4f shell has several states in r²SCAN, and a calculation can end in one that is up to 0.1 eV per atom above the lowest.", "r²SCAN can give a metal moments that are too large, or that the real one lacks, and can choose the wrong order."], "values": {"plasma_frequency_eV": 3.41, "rms_fermi_velocity_1e5_m_per_s": 4.67, "resistivity_times_mean_free_path_1e-16_ohm_m2": 21.9, "lowest_plasma_frequency_eV": 2.34, "highest_plasma_frequency_eV": 3.84, "resistivity_times_mean_free_path_along_best_axis_1e-16_ohm_m2": 17.9, "resistivity_times_mean_free_path_along_worst_axis_1e-16_ohm_m2": 39.6}, "structure": {"cell": {"a": 4.698, "c": 7.506}, "sites": [["Ce", "1a", 0, 0, 0], ["Ir", "1b", 0, 0, 0.5], ["In", "1c", 0.5, 0.5, 0], ["In", "4i", 0, 0.5, 0.3042]], "relaxed_in": "r²SCAN", "starting_structure": "a calculated one from the Materials Project"}, "ground_state": {"method": "r²SCAN", "program": "dft", "energy_above_hull_meV_per_atom": 0, "magnetic_order": "antiferromagnetic"}, "notes_on_the_results": {"notes": ["The plasma frequency is 3.84 eV in the ab plane and 2.34 along c, with a root mean square of 3.41. On their own k-mesh, these sums have 0.48 states per eV and atom at the Fermi level.", "The resistivity times λ is 17.9 × 10⁻¹⁶ Ω m² in the ab plane and 39.6 along c, with a harmonic mean of 21.9."]}, "run_times": {"this_property": ["r²SCAN single point with band energies, 7 runs (14 atoms, 256 k-points, spin-polarised): from 39 s (bands at 30 k-points) to 2.0 min (bands at 399 k-points) on 16 vCPUs (AMD EPYC), summing to 9.6 min.", "BoltzTraP2, band interpolation and Boltzmann transport, 4 runs (14 atoms, 14 bands): from 3 s (30 irreducible k-points) to 7 s (399 irreducible k-points) on 4 vCPUs (AMD EPYC), summing to 22 s.", "Together these used 2.6 vCPU-hours."]}}